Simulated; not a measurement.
{"formula": "MnFe3Cr2(PO4)6", "space_group": "P1", "property": "magnetic ground state among collinear orders", "method": {"name": "r²SCAN+U (U = 1.7 eV on Mn, 2.5 eV on Fe and 1 eV on Cr)", "program": "dft", "known_error": "On oxides and halides with a U in our tests, it told rightly whether a magnet has a net moment or is an antiferromagnet in 158 of 184, missed measured ordered moments by 0.3 μB on average, and gave an order to 10 of 11 that really have none. Its competing phases and elements may have used any of our builds. Put on one zero, their energies agreed within 0.13 meV per atom in nine of ten, but about one magnetic run in fifty ended in another state."}, "notes": ["The moments are spins alone, and a site's is that within a sphere whose radius is about 0.4 of its atom's shortest bond.", "A label such as Fe1 counts that element's sites, in the structure's order.", "In our tests on oxides, the gap in r²SCAN with a U missed measured ones by 0.5 eV on average, and was about as often too wide as too narrow.", "With a U, an order of the d orbitals can distort a crystal far more than it really does."], "caution": "Some of these results are doubtful; see the notes after them.", "values": {"magnetic_order": "ferrimagnetic", "kind_of_order_is_decided_in_this_method": true, "net_moment_μB_per_formula_unit": 1.0, "magnetisation_T": 0.028, "site_moments_μB": {"Mn": -3.28, "Fe1": 3.96, "Fe2": 3.96, "Fe3": -3.96, "Cr1": -2.51, "Cr2": 2.47, "O15": -0.04, "O23": -0.04, "O19": -0.05, "O11": 0.05, "O3": 0.04, "O7": 0.05, "O21": -0.08, "O12": -0.09, "O16": -0.08, "O24": 0.09, "O8": 0.09, "O4": 0.08, "O20": -0.05, "O13": 0.09, "O17": 0.09, "O9": 0.09, "O14": 0.06, "O10": 0.05, "O6": 0.06}, "list_of_orders": [{"order": "the ground state's order (spins opposed in all of the Cr2–Mn pairs at 2.91 Å, all of the Cr2–Fe3 pairs at 2.92 Å, all of the Cr1–Fe2 pairs at 2.93 Å and all of the Fe1–Mn pairs at 4.19 Å)", "energy_meV_per_magnetic_atom": -13.7}, {"order": "spins opposed in all of the Cr2–Mn pairs at 2.91 Å, all of the Cr2–Fe3 pairs at 2.92 Å, all of the Cr1–Fe2 pairs at 2.93 Å and none of the Fe1–Mn pairs at 4.19 Å", "energy_meV_per_magnetic_atom": -12.8}, {"order": "spins opposed in none of the Cr2–Mn pairs at 2.91 Å, none of the Cr2–Fe3 pairs at 2.92 Å, all of the Cr1–Fe2 pairs at 2.93 Å and all of the Fe1–Mn pairs at 4.19 Å", "energy_meV_per_magnetic_atom": -12.7}, {"order": "Fe opposed to Mn and Cr (spins opposed in none of the Cr2–Mn pairs at 2.91 Å, all of the Cr2–Fe3 pairs at 2.92 Å, all of the Cr1–Fe2 pairs at 2.93 Å and all of the Fe1–Mn pairs at 4.19 Å)", "energy_meV_per_magnetic_atom": -6.7}, {"order": "Cr opposed to Mn and Fe (spins opposed in all of the Cr2–Mn pairs at 2.91 Å, all of the Cr2–Fe3 pairs at 2.92 Å, all of the Cr1–Fe2 pairs at 2.93 Å and none of the Fe1–Mn pairs at 4.19 Å)", "energy_meV_per_magnetic_atom": -4.9}, {"order": "Fe and Cr opposed to Mn (spins opposed in all of the Cr2–Mn pairs at 2.91 Å, none of the Cr2–Fe3 pairs at 2.92 Å, none of the Cr1–Fe2 pairs at 2.93 Å and all of the Fe1–Mn pairs at 4.19 Å)", "energy_meV_per_magnetic_atom": -3.5}, {"order": "parallel spins", "energy_meV_per_magnetic_atom": 0}]}, "structure": {"cell": {"a": 8.241, "b": 8.297, "c": 8.349, "alpha": 61.59, "beta": 62.23, "gamma": 62.16}, "sites": [["Mn", "1a", 0, 0, 0], ["Fe", "1a", 0.2123, 0.2071, 0.2088], ["Fe", "1a", 0.5083, 0.4991, 0.5001], ["Fe", "1a", 0.7114, 0.7095, 0.7081], ["Cr", "1a", 0.3592, 0.3538, 0.3559], ["Cr", "1a", 0.8604, 0.8525, 0.8529], ["P", "1a", 0.1102, 0.4013, 0.8066], ["P", "1a", 0.3096, 0.9014, 0.6015], ["P", "1a", 0.4048, 0.8066, 0.1037], ["P", "1a", 0.6105, 0.3057, 0.9069], ["P", "1a", 0.8063, 0.1038, 0.4069], ["P", "1a", 0.9111, 0.6051, 0.3055], ["O", "1a", 0.0369, 0.2424, 0.8523], ["O", "1a", 0.1049, 0.9116, 0.7484], ["O", "1a", 0.1154, 0.4514, 0.2893], ["O", "1a", 0.1875, 0.3591, 0.9592], ["O", "1a", 0.2471, 0.8513, 0.0293], ["O", "1a", 0.2607, 0.4179, 0.6021], ["O", "1a", 0.2973, 0.1074, 0.4489], ["O", "1a", 0.3622, 0.9613, 0.1773], ["O", "1a", 0.3627, 0.7476, 0.5218], ["O", "1a", 0.4188, 0.6015, 0.2581], ["O", "1a", 0.4572, 0.2888, 0.1094], ["O", "1a", 0.4615, 0.8574, 0.6826], ["O", "1a", 0.5394, 0.3489, 0.7493], ["O", "1a", 0.6014, 0.2601, 0.4246], ["O", "1a", 0.6093, 0.7928, 0.9509], ["O", "1a", 0.686, 0.4599, 0.8656], ["O", "1a", 0.7562, 0.5334, 0.3396], ["O", "1a", 0.7682, 0.1009, 0.9187], ["O", "1a", 0.7944, 0.9494, 0.6125], ["O", "1a", 0.8401, 0.0291, 0.2593], ["O", "1a", 0.866, 0.6728, 0.4645], ["O", "1a", 0.9261, 0.7642, 0.1009], ["O", "1a", 0.9541, 0.605, 0.7943], ["O", "1a", 0.9636, 0.1793, 0.361]], "relaxed_in": "r²SCAN+U (U = 1.7 eV on Mn, 2.5 eV on Fe and 1 eV on Cr)", "starting_structure": "a calculated one from the Materials Project"}, "ground_state": {"method": "r²SCAN+U", "program": "dft", "energy_above_hull_meV_per_atom": 55}, "notes_on_the_results": {"notes": ["By their coarse meshes of k-points, the list's energies can be several meV off.", "The crystal's relaxation began in space group R3 with 36 atoms in the primitive cell, and didn't keep that symmetry.", "Spins are opposed in all of the Cr2–Mn pairs at 2.90 Å and in all of the Cr2–Fe3 pairs at 2.91 Å.", "This is the lowest state found from 47 collinear starts. The list's distances and energies, per Mn or Fe or Cr atom, are from rougher runs with fewer k-points, on the structure relaxed from parallel spins. With the two compared states relaxed and with the full k-points, this state lies 14.1 meV per Mn or Fe or Cr atom below parallel spins. The list leaves out further states, from −12.4 up.", "The electrons with a U may settle in several states, and this is the lowest that a search found in this cell. The orbitals with a U have less symmetry than the starting structure, and the atoms were free to follow. A run that starts from free atoms' orbitals, with high parallel spins, ends instead in a metal. That lies 4 meV per atom above the lowest state that a search of the orbitals finds, with both on a starting guess that a learned potential had relaxed and DFT hadn't."]}}